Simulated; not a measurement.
{"formula": "Cs2SrCrCl6", "space_group": "I4/mmm", "property": "magnetic ground state among collinear orders", "method": {"name": "r²SCAN+U+rVV10 (U = 1 eV on Cr)", "program": "dft", "known_error": "On oxides and halides with a U in our tests, it told rightly whether a magnet has a net moment or is an antiferromagnet in 158 of 184, missed measured ordered moments by 0.3 μB on average, and gave an order to 10 of 11 that really have none. Its competing phases and elements may have used any of our builds. Put on one zero, their energies agreed within 0.13 meV per atom in nine of ten, but about one magnetic run in fifty ended in another state."}, "notes": ["The moments are spins alone, and a site's is that within a sphere whose radius is about 0.4 of its atom's shortest bond.", "In our tests on five chlorides and bromides, the gap in r²SCAN with a U was up to 1.5 eV too narrow.", "With a U, an order of the d orbitals can distort a crystal far more than it really does."], "caution": "Some of these results are doubtful; see the notes after them.", "values": {"magnetic_order": "antiferromagnetic", "kind_of_order_is_decided_in_this_method": true, "net_moment_μB_per_formula_unit": 0.0, "site_moments_μB": {"Cr": [3.45, -3.45]}, "list_of_orders": [{"order": "the ground state's order (spins opposed in all of the Cr–Cr pairs at 7.40 Å and half at 7.61 Å)", "energy_meV_per_magnetic_atom": -0.6}, {"order": "spins opposed in half of the Cr–Cr pairs at 7.40 Å and half at 7.61 Å", "energy_meV_per_magnetic_atom": -0.3}, {"order": "spins opposed in none of the Cr–Cr pairs at 7.40 Å and all at 7.61 Å", "energy_meV_per_magnetic_atom": -0.3}, {"order": "parallel spins", "energy_meV_per_magnetic_atom": 0}]}, "structure": {"cell": {"a": 7.395, "c": 11.06}, "sites": [["Cs", "4d", 0, 0.5, 0.25], ["Sr", "2a", 0, 0, 0], ["Cr", "2b", 0, 0, 0.5], ["Cl", "4e", 0, 0, 0.2532], ["Cl", "8h", 0.2697, 0.2697, 0]], "relaxed_in": "r²SCAN+U+rVV10 (U = 1 eV on Cr)", "starting_structure": "a calculated one from the Alexandria database"}, "ground_state": {"method": "r²SCAN+U+rVV10", "program": "dft", "energy_above_hull_meV_per_atom": 27}, "notes_on_the_results": {"notes": ["By their coarse meshes of k-points, the list's energies can be several meV off.", "The crystal's relaxation began in space group Fm-3m with 10 atoms in the primitive cell, and didn't keep that symmetry.", "Spins are opposed in all of the Cr–Cr pairs at 7.40 Å and in half at 7.61 Å. The spins form alternating (110) layers, 5.2 Å apart. In the usual cubic axes of the undistorted crystal, they are (100) layers. With its spins parallel, the net moment is 4.00 μB per formula unit, which counts the spin outside the spheres too. The spins lie 7.4 Å or more apart and hardly couple, so they would be paramagnetic at all but the lowest temperatures.", "This is the lowest state found from four collinear starts. The list's distances and energies, per Cr, are from rougher runs with fewer k-points, on the structure relaxed from parallel spins. With the full k-points, and relaxed only where that promised a gain, this state lies 0.6 meV per Cr below parallel spins. Relaxing this order promised next to no gain, so its structure is the one to which the parallel start relaxed.", "The electrons with a U may settle in several states, and this is the lowest that a search found in this cell. The orbitals with a U have less symmetry than the starting structure, and the atoms were free to follow. A run that starts from free atoms' orbitals, with high parallel spins, ends instead in a metal. That lies 19 meV per atom above the lowest state that a search of the orbitals finds, with both on a starting guess that a learned potential had relaxed and DFT hadn't."]}}